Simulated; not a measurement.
{"formula": "MgPd2Zn", "space_group": "P4/mmm", "property": "relaxed structure and formation energy", "method": {"name": "r²SCAN", "program": "dft", "known_error": "On alloys and other crystals with few anions or none in our tests, it missed measured formation enthalpies by 0.05 eV per atom and volumes by 1.5% on average. Its competing phases and elements may have used any of our builds. Put on one zero, their energies agreed within 0.13 meV per atom in nine of ten, but about one magnetic run in fifty ended in another state."}, "notes": ["The hull is built from a list of measured and predicted phases of these elements, in the same method. Most of those were relaxed by a learned potential and then loosely by DFT, which in a few left the potential's cell as it was.", "In our tests the cohesive energies of 22 transition metals missed by 0.4 eV per atom on average, and a compound carries its elements' errors in proportion.", "The states at the Fermi level are averaged over about 0.1 eV.", "The formation energy is relative to hcp Mg, fcc Pd (ferromagnetic in r²SCAN, unlike the real metal; the moments lower that metal by about 10 meV per Pd atom) and hcp Zn."], "structure": {"cell": {"a": 4.14, "c": 3.418}, "sites": [["Mg", "1a", 0, 0, 0], ["Pd", "2e", 0, 0.5, 0.5], ["Zn", "1c", 0.5, 0.5, 0]], "relaxed_in": "r²SCAN", "before_relaxation": {"source": "a calculated one from the Open Quantum Materials Database", "space_group": "Cmmm", "cell": {"a": 5.932, "b": 6.795, "c": 3.003}, "sites": [["Mg", "2a", 0, 0, 0], ["Pd", "4f", 0.25, 0.25, 0.5], ["Zn", "2b", 0.5, 0, 0]]}}, "values": {"formation_energy_eV_per_atom": -0.671, "energy_above_hull_meV_per_atom": 0, "cohesive_energy_eV_per_atom": 3.52, "band_gap_eV": 0.0, "states_at_fermi_level_per_eV_per_atom": 0.22, "unenhanced_sommerfeld_coefficient_mJ_per_K2_per_mol_of_atoms": 0.52, "density_g_per_cm3": 8.57, "volume_Å3_per_atom": 14.65, "magnetic_order": "none", "dimensions_of_bonding": 3, "is_polar": false, "nearest_neighbours_Å": {"Mg–Pd": 2.68, "Pd–Zn": 2.68}, "neighbours": {"Mg": "8 Pd at 2.68 Å and 4 Zn at 2.93 Å [cuboctahedron]", "Pd": "4 Mg at 2.68 Å, 4 Zn at 2.68 Å and 4 Pd at 2.93 Å [cuboctahedron]", "Zn": "8 Pd at 2.68 Å and 4 Mg at 2.93 Å [cuboctahedron]"}, "shortest_distances_of_other_pairs_Å": {"Mg–Mg": 3.42, "Zn–Zn": 3.42}, "lowest_mixture_of_other_formulas": [{"formula": "MgPd4Zn3", "space_group": "P4/mmm", "share_of_atoms": 0.667, "formation_energy_eV_per_atom": -0.634, "structure_is_from": "Alexandria"}, {"formula": "MgPd", "space_group": "Pm-3m", "share_of_atoms": 0.333, "formation_energy_eV_per_atom": -0.717, "structure_is_from": "the Materials Project"}], "energy_above_that_mixture_meV_per_atom": -9}, "notes_on_the_results": {"notes": ["DFT reaches this structure both by itself and after a learned potential has taken the relaxation's first steps. No distortion of lower symmetry was looked for, except any that an order of spins or orbitals brings, so the crystal may be unstable against one.", "The crystal's relaxation began in space group Cmmm with 4 atoms in the primitive cell, and ended within 0.03 Å of the higher symmetry of space group P4/mmm.", "Another structure of this formula, one from the Materials Project in space group Fm-3m, lies 13 meV per atom above the crystal.", "The relaxed crystal is itself among the listed phases, one from OQMD.", "No lower state came from starting with parallel spins."]}, "run_times": {"relaxation_and_ground_state": ["The learned potential PET-MAD, first guess at the structure, which DFT may not use (4 atoms): 9 s on 4 vCPUs (Intel Xeon).", "r²SCAN single point, 5 runs (4 atoms): from 5 s (504 k-points, light settings) to 9 s (504 k-points, spin-polarised, light settings) on 4 vCPUs, summing to 35 s.", "r²SCAN relaxation, 4 runs (4 atoms): from 3 s (252 k-points, 5 steps) to 24 s (700 k-points, 13 steps) on 4 vCPUs, summing to 42 s.", "r²SCAN relaxation (4 atoms, 3,718 k-points, 4 steps): 9 s on 16 vCPUs (Intel Xeon).", "r²SCAN single point with band energies (4 atoms, 768 k-points, bands at 328 k-points): 10 s on 4 vCPUs (Intel Xeon).", "Together these used 8.8 vCPU-minutes."]}}